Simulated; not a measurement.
{"material": "perovskite SrZrO₃ with 1 Zn for Zr and 2 Nb for Zr in 8 formula units, in the lowest arrangement found, stress-free", "wanted": "its permittivity, soft modes and gap, as a capacitor's dielectric", "series": ["perovskite SrMO₃ with 1 Zn for M and 2 Nb for M in 8 formula units, in the lowest arrangement found, stress-free: M changes", "perovskite SrZrO₃ with 1 M for Zr and 2 Nb for Zr in 8 formula units, in the lowest arrangement found, stress-free: M changes", "perovskite AZrO₃ with 1 Zn for Zr and 2 Nb for Zr in 8 formula units, in the lowest arrangement found, stress-free: A changes", "perovskite SrZrO₃ with 1 Zn for Zr in 8 formula units, made neutral, in the lowest arrangement found, stress-free: what makes it neutral changes", "perovskite SrZrO₃ with 1 Zn for Zr and 2 M for Zr in 8 formula units, in the lowest arrangement found, stress-free: M changes"], "method": "Plane-wave PAW DFT in VASP 6.6.1 (a patched build, r10 and r13), at 0 K and without spin, in a neutral periodic cell, Sr₈Zr₅ZnNb₂O₂₄. It has a cutoff of 600 eV, mostly the GW potentials, a correction for Pulay stress, and 8 k-points, moved a quarter of a step off Γ. The learned potential PET-MAD relaxed all 6 distinct arrangements of the added and missing atoms. It then searched for distortions from 190 shaken starts, and PBEsol relaxed its lowest 3 minima and went on from the lowest. The arrangements had two searches, of which the second and longer favoured symmetric ones, and replaced the first only if PBEsol put it 3 meV per formula unit lower. As the cell repeats, its added Zn and Nb atoms form endless sheets of sites under 4 Å apart. Each functional relaxed the atoms and the lattice itself, and went on downhill wherever a vibration at Γ was unstable, alone or with a strain, whose stiffness was taken from the learned potential. So only distortions with this cell's period were tried. Force constants are by central differences: along all 117 directions in PBEsol, and along the soft and polar ones (24 in r²SCAN+rVV10 and 25 in the LDA) in the others, with PBEsol's between the rest. Optical permittivities and Born charges are by perturbation theory, which VASP doesn't have for meta-GGAs. So each permittivity that is labelled r²SCAN+rVV10 has that functional's structure and forces, but PBEsol's optical part and Born charges on that structure. For fields of 1 MV/cm, the atoms are relaxed at fixed strain under the field's forces on their zero-field Born charges, with the symmetry that the field leaves. Gaps are on a finer mesh through Γ. A hybrid's is for the r²SCAN+rVV10 structure, as PBEsol's gap there plus the hybrid's change from it on a coarse mesh. The dielectric-dependent hybrid is PBE0 with its share of exact exchange set to 1 over PBEsol's mean optical permittivity there. In r²SCAN+rVV10 the force on an atom of Zn has a numerical ripple as it crosses the real-space grid. That was measured by sliding the whole crystal rigidly, at one k-point, and taken off the force constants, though some of it remains in the structure and in the values in a field. In the LDA the force constants and the relaxations in a field have a real-space grid twice as fine as the structure's, since the force on Zr is sensitive to it.", "definitions": "Permittivities are relative and at fixed strain, for one domain with classical ions at 0 K, and have no part from moving walls, hopping defects or carriers. a, b and c are the conventional axes of the ideal perovskite structure, as this cell deforms them. Where it shears them, values along a, b and c are along the three perpendicular directions that lie nearest to them. A mean is a third of the trace. A numerical range is for every force constant being 0.1 eV/Å² stiffer or softer, and a permittivity is given as over a value where a direction that carries a dipole is too flat to resolve. The permittivity between two fields is the change in electric displacement over the change in field, each applied to the relaxed cell. An axis's soft mode is the lowest transverse vibration that gives at least a tenth of the ions' permittivity along it, or else the one that gives most. Where several give about a tenth, a slight change in the forces can change which that is. A negative frequency is an imaginary one. A polar distortion is one that allows a polarisation which the ions on their ideal sites wouldn't, and may be only a dopant's off-centring. Shifts are from the nearest ideal sites, less the anions' mean shift. Their polarisation has no part from the electrons, and includes that of the atoms that move around a dopant or vacancy, which isn't ferroelectricity. Space groups hold within 0.012 Å, and coordinations are Hoppe's effective ones. A cell's framework is the bonds of the cations on Zr's sites, up to 1.3 times each one's mean length. The cell counts as its phase while it keeps most of the ideal framework's bonds, gains few others, and keeps roughly its shape, so it may be tilted, distorted, or rebuilt around a dopant.", "known_errors": ["Against measurements, where the first method is judged by marks that were set beforehand. In these checks alone, a cell with any polar distortion counts as having a 1/ε of 0, since none of the measured crystals is ferroelectric.", "1/ε of zirconates, hafnates, scandates and like perovskites at room temperature, in r²SCAN+rVV10, PBEsol and the LDA: 22 values are off by a mean 10%, 13% and 11%, or with signs −2.5%, −8% and −2.3% (mark 20%). That passes.", "1/ε between undoped oxides or their axes, in r²SCAN+rVV10, PBEsol and the LDA: 20 changes are off by 23%, 24% and 26% of their mean size (mark 50%); the sign is right in 20, 20 and 20 of 20 (mark 80%). That passes. Scored again afterwards, with each polar cell's own permittivity: 20 changes are off by 24%, 26% and 26% of their mean size; the sign is right in 20, 19 and 20 of 20.", "1/ε with doping or alloying, in rutile, perovskites and MgO, where Al in rutile has only a sign, in r²SCAN+rVV10, PBEsol and the LDA: 7 changes are off by 132%, 122% and 136% of their mean size (mark 50%); the sign is right in 8, 5 and 7 of 10 (mark 80%). That misses. Scored again afterwards, with each polar cell's own permittivity: 7 changes are off by 62%, 72% and 63% of their mean size; the sign is right in 8, 6 and 7 of 10.", "The permittivity in a field has no check against measurements for such oxides.", "Undoped oxides' soft modes at room temperature, in r²SCAN+rVV10, PBEsol and the LDA: 11 values are off by a mean 17%, 27% and 15%, or with signs −14%, −27% and −9% (mark 15%). That misses.", "Undoped oxides' lattice constants at room temperature, in r²SCAN+rVV10, PBEsol and the LDA: 12 values are off by a mean 0.2%, 0.3% and 1.2%, or with signs −0.2%, −0.3% and −1.2% (mark 0.5%). That passes.", "Undoped oxides' optical permittivity, which for the first method is PBEsol's on its structure, in r²SCAN+rVV10, PBEsol and the LDA: 7 values are off by a mean 15%, 16% and 15%, or with signs 15%, 16% and 15% (mark 10%). That misses.", "Undoped oxides' gaps, mostly optical ones, in HSE06, the dielectric-dependent hybrid, r²SCAN+rVV10, PBEsol and the LDA: 18 values are off by a mean 8%, 6%, 29%, 42% and 40%, or with signs −2.6%, 3.0%, −29%, −42% and −40% (mark 10%); 11 changes are off by 38%, 20%, 38%, 48% and 43% of their mean size (mark 50%); the sign is right in 10, 11, 10, 9 and 10 of 11 (mark 80%). That passes.", "A ferroelectric cell's permittivity is that of one frozen domain. So a dopant or strain that makes it more polar can lower it here, and yet raise it at room temperature, by bringing the Curie point nearer. No such permittivity has a check against measurements.", "A finer k-mesh moved a soft mode's force constant by up to 0.1 eV/Å² in rutile, anatase and SrTiO₃, which is about 3% of a permittivity of 100, and 30% of one of 1,000. Equivalent axes can differ by as much. Four cases were repeated whole on finer meshes, which moved their gaps by under 1%.", "In the first 63 repeats in Quantum ESPRESSO, with other potentials, PBEsol's 1/ε differed by a median 3%. Soft crystals differed more: KTaO₃'s permittivity was about 330 here and 2,500 there, and BaO's 109 and 75.", "A doped cell is one arrangement, and not an average over them. So the arrangement, and the cell's shape, can decide the sign of a change, and of a trend with the share.", "The learned potential slightly favours polar forms. Of the first 135 cells that were searched again from another seed, two ended lower, by 1 and 4 meV per formula unit. "], "static_permittivity_along_a_b_c": {"r²SCAN+rVV10": [45.2, 46.4, 46.8], "LDA": [39.6, 41.8, 43.8]}, "mean_static_permittivity": {"r²SCAN+rVV10": 46.1, "LDA": 41.7}, "principal_static_permittivities": {"r²SCAN+rVV10": [39.4, 42.6, 56.4], "LDA": [36.1, 38.8, 50.3]}, "optical_permittivity_along_a_b_c": {"LDA": [4.84, 4.83, 4.81]}, "its_share_of_the_ions'_permittivity": {"r²SCAN+rVV10": [0.11, 0.11, 0.11], "LDA": [0.1, 0.1, 0.1]}, "gap_eV": {"r²SCAN+rVV10": 2.64, "LDA": 2.17, "HSE06": 3.86, "dielectric-dependent hybrid": 4.21}, "dielectric-dependent_hybrid's_share_of_exact_exchange": 0.207, "space_group": {"r²SCAN+rVV10": "P-1", "PBEsol": "P-1", "LDA": "P-1"}, "a_b_c_A": {"r²SCAN+rVV10": [4.054, 4.069, 4.063], "LDA": [4.011, 4.026, 4.016]}, "angles_deg": {"r²SCAN+rVV10": [90.0, 89.9, 89.8], "LDA": [90.0, 89.9, 89.6]}, "volume_per_formula_unit_A3": {"r²SCAN+rVV10": 67.02, "LDA": 64.84}, "mean_polar_shift_of_Zr_along_a_b_c_A": {"r²SCAN+rVV10": [0.0, 0.0, 0.0], "LDA": [0.0, 0.0, 0.0]}, "mean_angle_at_the_anions_that_join_octahedra_deg": {"r²SCAN+rVV10": 158.0, "LDA": 156.3}, "what_explains_them_in_r²SCAN+rVV10": {"by_element": {"Sr": {"mean_bond_A": 2.686, "shortest_bond_A": 2.513, "coordination": 8.4, "largest_shift_A": 0.26}, "Zn": {"mean_bond_A": 2.11, "shortest_bond_A": 2.037, "coordination": 5.8, "largest_shift_A": 0.0}, "Nb": {"mean_bond_A": 1.988, "shortest_bond_A": 1.944, "coordination": 5.9, "largest_shift_A": 0.0}, "Zr": {"mean_bond_A": 2.091, "shortest_bond_A": 2.059, "coordination": 6.0, "largest_shift_A": 0.0}, "O": {"largest_shift_A": 0.51}}, "framework's_bonds": {"ideal": 48, "lost": 0, "new": 0}, "valence_edge": {"over_the_mean_potential_at_the_oxygen_cores_eV": 122.59, "elements'_shares": {"O": 0.72, "Zn": 0.24}}, "conduction_edge": {"over_the_mean_potential_at_the_oxygen_cores_eV": 125.24, "elements'_shares": {"Nb": 0.56, "Zr": 0.29, "O": 0.11}}}, "changes": {"from": "perovskite SrZrO₃, stress-free", "1000 over the mean static permittivity": {"r²SCAN+rVV10": -7.4, "LDA": -6.5, "methods_agree_on_the_sign": "yes"}, "the permittivity between fields of ±1 MV/cm along the most polarisable axis": {"r²SCAN+rVV10": 10.4, "LDA": 8.2, "methods_agree_on_the_sign": "yes"}, "the gap, in eV": {"r²SCAN+rVV10": -1.66, "LDA": -1.63, "HSE06": -1.49, "dielectric-dependent hybrid": -1.56, "methods_agree_on_the_sign": "yes"}}, "r²SCAN+rVV10_structure": {"cell_A": [[8.107, 0.014, 0.004], [0.014, 8.139, 0.001], [0.004, 0.001, 8.126]], "fractional_positions": {"Sr": "0.9901 0.9978 0.0072; 0.0224 0.0194 0.4887; 0.0007 0.4763 0.0103; 0.0178 0.5037 0.4915; 0.4822 0.9963 0.0085; 0.4993 0.0237 0.4897; 0.4776 0.4806 0.0113; 0.5099 0.5022 0.4928", "Zn": "0.2500 0.2500 0.2500", "Nb": "0.2500 0.2500 0.7500; 0.2500 0.7500 0.2500", "Zr": "0.2500 0.7500 0.7500; 0.7500 0.2500 0.2500; 0.7500 0.2500 0.7500; 0.7500 0.7500 0.2500; 0.7500 0.7500 0.7500", "O": "0.2779 0.2309 0.9869; 0.0015 0.2247 0.2244; 0.2774 0.9862 0.2752; 0.2221 0.2691 0.5131; 0.0068 0.2143 0.7776; 0.2871 0.0055 0.7248; 0.2165 0.7815 0.0055; 0.0070 0.7777 0.2902; 0.2226 0.5138 0.2248; 0.2835 0.7185 0.4945; 0.0024 0.7895 0.7058; 0.2129 0.4945 0.7752; 0.7306 0.3018 0.9983; 0.4985 0.2753 0.2756; 0.7237 0.9982 0.2036; 0.7694 0.1982 0.5017; 0.4932 0.2857 0.7224; 0.7146 0.0011 0.7989; 0.8026 0.7149 0.0010; 0.4930 0.7223 0.2098; 0.7763 0.5018 0.2964; 0.6974 0.7851 0.4990; 0.4976 0.7105 0.7942; 0.7854 0.4989 0.7011"}}, "run_times": ["a search with the learned potential PET-MAD (40 atoms): 199 s on 16 vCPUs (AMD EPYC).", "a search with the learned potential PET-MAD (40 atoms): 365 s on 32 vCPUs (AMD EPYC).", "PBEsol relaxation in VASP, 4 runs (40 atoms): 284 to 550 s each on 32 vCPUs (AMD EPYC, Intel Xeon).", "PBEsol forces on displaced atoms in VASP, 8 runs (40 atoms): 1,565 to 3,360 s each on 32 vCPUs (AMD EPYC, Intel Xeon).", "r²SCAN+rVV10 relaxation in VASP (40 atoms): 2,740 s on 32 vCPUs (AMD EPYC).", "PBEsol permittivity and Born charges by perturbation theory in VASP, 2 runs (40 atoms): 1,665 to 1,928 s each on 32 vCPUs (AMD EPYC).", "r²SCAN+rVV10 forces on displaced atoms in VASP, 9 runs (40 atoms): 987 to 1,985 s each on 32 vCPUs (AMD EPYC, Intel Xeon).", "r²SCAN+rVV10 forces on a crystal that slides across the grid in VASP, 3 runs (40 atoms): 334 to 1,805 s each on 16 vCPUs (AMD EPYC, Intel Xeon).", "LDA relaxation in VASP (40 atoms): 602 s on 32 vCPUs (AMD EPYC).", "LDA forces on displaced atoms in VASP, 9 runs (40 atoms): 293 to 2,048 s each on 32 vCPUs (AMD EPYC, Intel Xeon).", "r²SCAN+rVV10 relaxation under constant forces in VASP (40 atoms): 1,636 s on 32 vCPUs (Intel Xeon).", "r²SCAN+rVV10 levels on a fine mesh in VASP (40 atoms): 932 s on 32 vCPUs (AMD EPYC).", "PBEsol relaxation under constant forces in VASP (40 atoms): 498 s on 32 vCPUs (AMD EPYC).", "PBEsol levels on a fine mesh in VASP, 2 runs (40 atoms): 417 to 790 s each on 32 vCPUs (AMD EPYC, Intel Xeon).", "LDA permittivity and Born charges by perturbation theory in VASP (40 atoms): 1,716 s on 32 vCPUs (Intel Xeon).", "LDA relaxation under constant forces in VASP (40 atoms): 305 s on 32 vCPUs (Intel Xeon).", "LDA levels on a fine mesh in VASP (40 atoms): 848 s on 32 vCPUs (AMD EPYC).", "HSE06 single point in VASP (40 atoms): 1,443 s on 32 vCPUs (AMD EPYC).", "dielectric-dependent hybrid single point in VASP (40 atoms): 1,333 s on 32 vCPUs (AMD EPYC)."]}